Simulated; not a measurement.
{"formula": "SbO2", "space_group": "Pna2_1", "property": "orbital make-up of the electronic states", "method": {"name": "r²SCAN, with Löwdin's projections of the states", "program": "our DFT code", "known_error": "In our tests on 61 crystals, our DFT code and VASP agreed within 0.05 eV on a centre and 1 point on a share nine times in ten, but another choice of orbitals often changes a share by 10 to 60% of itself, and typically moves a centre by 0.1 eV, or by 0.3 for an early metal's d and 0.7 for a metal's p."}, "notes": ["Our DFT code projects the states on free atoms' orbitals, made orthogonal by Löwdin's method, and our own script averages over energy, so counts and shares are approximate.", "A shell's centre is the mean energy of the middle 80% of its filled states, over all its element's atoms, and its marks are the means around their 10% and 90% points. Its count includes its share of the bonds, so a formally empty shell has one too.", "What a shell has below the lowest energy that is counted, as in the 2s bands of N, O and F, is left out, so its count can be short.", "Energies are from the valence-band top, and states are counted down to −12 eV, or −17 for Sb 5s. A shell may have gaps between its marks, so its centre is a mean and needn't be a level. Weight in a distant band can pull a mark far out, and the centre too.", "The shares of the highest filled and the lowest empty state are means over any states that are degenerate with them. Those within 0.3 eV can differ, since a flatter band nearby can outweigh that state.", "The rest of the states lies in shells that aren't named, such as most elements' outer s, or in no orbital, as between the atoms.", "These states are calculated without spin–orbit coupling, which would split Sb 5p.", "The remaining notes are on the crystal's structure and ground state.", "The gap in r²SCAN is typically 20 to 30% too narrow, by our tests."], "structure": {"cell": {"a": 5.458, "b": 4.839, "c": 11.852}, "sites": [["Sb", "4a", 0.0228, 0.0378, 0], ["Sb", "4a", 0.1303, 0.5011, 0.2485], ["O", "4a", 0.0772, 0.8011, 0.8051], ["O", "4a", 0.1502, 0.6658, 0.4064], ["O", "4a", 0.1537, 0.2976, 0.6925], ["O", "4a", 0.1811, 0.34, 0.0942]], "relaxed_in": "r²SCAN", "starting_structure": "a measured one from the Crystallography Open Database"}, "values": {"filled_shells": {"Sb 5s": {"electrons_per_atom": 1.1, "centre_eV": -6.86, "lower_mark_eV": -9.9, "upper_mark_eV": -0.5}, "Sb 5p": {"electrons_per_atom": 1.3, "centre_eV": -4.6, "lower_mark_eV": -7.0, "upper_mark_eV": -1.3}, "O 2p": {"electrons_per_atom": 5.1, "centre_eV": -3.2, "lower_mark_eV": -7.2, "upper_mark_eV": -1.1}}, "shares_within_0.3_eV_of_the_valence_band_top_percent": {"O 2p": 56, "Sb 5s": 25, "Sb 5p": 17, "the rest": 2}, "shares_within_0.3_eV_of_the_conduction_band_bottom_percent": {"Sb 5s": 34, "O 2p": 28, "Sb 5p": 21, "the rest": 17}, "shares_of_the_highest_filled_state_percent": {"O 2p": 50, "Sb 5s": 29, "Sb 5p": 19, "the rest": 2}, "shares_of_the_lowest_empty_state_percent": {"Sb 5s": 31, "Sb 5p": 25, "O 2p": 24, "the rest": 19}}, "ground_state": {"method": "r²SCAN", "program": "our DFT code", "energy_above_hull_meV_per_atom": 0, "magnetic_order": "none"}, "run_times": {"this_property": ["Our DFT code, r²SCAN single point with density of states (24 atoms, 75 k-points, 600-point k-mesh for the density of states): 64 s on 16 vCPUs (AMD EPYC)."]}}